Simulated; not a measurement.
{"formula": "AgIn(SO4)2", "space_group": "C2/m", "property": "Seebeck coefficient against doping and temperature", "of": {"carriers": "electrons"}, "method": {"name": "Boltzmann equation at a constant relaxation time, on r²SCAN's bands with spin–orbit coupling", "program": "The DFT code and BoltzTraP2 26.3.1", "known_error": "In our only tests with gaps over 1 eV in r²SCAN, on three oxides and TiCoSb, whose gaps reach 2.2 eV, it fell short of all 14 measured coefficients, typically by a third."}, "notes": ["BoltzTraP2 interpolated the bands from 210 k-points that symmetry leaves distinct, and misses further points near the edges by about 1 meV.", "Each mass is that of one parabolic band with as many electrons and the same conductivity or Seebeck coefficient.", "The values without an axis are for grains of all orientations side by side. In so low a symmetry the axes are the conductivity's principal ones, which are found anew at each doping and temperature.", "While one sign of carrier conducts, the coefficient depends on how the relaxation time changes with energy, and not on its length. The second set of values has scattering in proportion to the density of states, which in doped crystals missed measurements by more, nearly always falling short, and sometimes had the wrong sign.", "The highest power factor is sought among the dopings of 10¹⁷ to 10²¹ per cm³ that give the coefficient the carriers' own sign, and leave the Fermi level within 0.5 eV of the gap.", "Doping only moves the Fermi level in the static crystal's bands, which is crude at 10²¹ per cm³. Phonon drag and polarons are left out, and whether the crystal can be so doped or so heated isn't calculated.", "The remaining notes are on the crystal's structure and ground state.", "r²SCAN puts Cu's and Ag's filled d levels too high, so such a compound's gap is typically 0.8 to 1.5 eV too narrow, and can close."], "caution": "Some of these results are doubtful; see the notes after them.", "structure": {"cell": {"a": 8.226, "b": 5.336, "c": 7.407, "beta": 89.82}, "sites": [["Ag", "2a", 0, 0, 0], ["In", "2c", 0, 0, 0.5], ["S", "4i", 0.359, 0, 0.2761], ["O", "4i", 0.2519, 0, 0.4375], ["O", "4i", 0.2747, 0, 0.1057], ["O", "8j", 0.0336, 0.2733, 0.711]], "relaxed_in": "r²SCAN", "starting_structure": "a calculated one, made by putting other elements into a structure from the Materials Project or the Crystallography Open Database and relaxing it with the learned potential PET-OMat"}, "values": {"net_doping_per_cm3": [1e+18, 1e+19, 1e+20, 1e+21], "seebeck_coefficient_microvolt_per_K": {"300 K": [-403, -213, -68, null], "600 K": [-494, -298, -124, null], "900 K": [-547, -350, -166, null]}, "seebeck_coefficient_with_scattering_by_density_of_states_microvolt_per_K": {"300 K": [-354, -170, -44, null], "600 K": [-444, -251, -86, null], "900 K": [-496, -300, -121, null]}, "seebeck_coefficient_by_axis_microvolt_per_K": {"best conducting": {"300 K": [-404, -213, -69, null], "600 K": [-494, -299, -125, null], "900 K": [-549, -352, -168, null]}, "second": {"300 K": [-403, -212, -68, null], "600 K": [-493, -297, -123, null], "900 K": [-546, -349, -165, null]}, "third": {"300 K": [-403, -212, -68, null], "600 K": [-493, -297, -123, null], "900 K": [-545, -348, -163, null]}}, "conductivity_over_relaxation_time_1e18_per_ohm_m_s": {"300 K": [0.056, 0.56, 5.4, null], "600 K": [0.055, 0.55, 5.3, null], "900 K": [0.053, 0.53, 5.1, null]}, "conductivity_over_relaxation_time_by_axis_1e18_per_ohm_m_s": {"best conducting": {"300 K": [0.066, 0.66, 6.4, null], "600 K": [0.065, 0.64, 6.3, null], "900 K": [0.063, 0.63, 6.1, null]}, "second": {"300 K": [0.055, 0.55, 5.3, null], "600 K": [0.054, 0.54, 5.2, null], "900 K": [0.052, 0.52, 5.0, null]}, "third": {"300 K": [0.048, 0.47, 4.5, null], "600 K": [0.046, 0.46, 4.4, null], "900 K": [0.044, 0.44, 4.3, null]}}, "fermi_level_above_the_conduction_band_bottom_eV": {"300 K": [-0.06, 0.01, 0.15, null], "600 K": [-0.17, -0.04, 0.14, null], "900 K": [-0.3, -0.12, 0.11, null]}, "conductivity_mass_in_electron_masses": {"300 K": [0.5, 0.5, 0.52, null], "600 K": [0.51, 0.52, 0.53, null], "900 K": [0.53, 0.53, 0.55, null]}, "seebeck_mass_in_electron_masses": {"300 K": [0.5, 0.5, 0.5, null], "600 K": [0.5, 0.5, 0.51, null], "900 K": [0.5, 0.5, 0.51, null]}, "highest_power_factor_over_relaxation_time_1e10_W_per_m_K2_s": {"300 K": 2.9, "600 K": 8.1, "900 K": 14}, "doping_at_that_power_factor_per_cm3": {"300 K": 3e+19, "600 K": 9e+19, "900 K": 2e+20}, "seebeck_coefficient_at_that_power_factor_microvolt_per_K": {"300 K": -130, "600 K": -134, "900 K": -137}, "gap_of_these_bands_eV": 2.85}, "ground_state": {"method": "r²SCAN", "program": "dft", "energy_above_hull_meV_per_atom": 4, "magnetic_order": "none"}, "notes_on_the_results": {"notes": ["The bands have a gap of 2.85 eV, against a gap of 2.90 eV without spin–orbit coupling.", "Within 0.3 eV of their bottom, the conduction bands have minima at Γ (one valley).", "A null Seebeck coefficient at one doping is where the Fermi level would lie over 0.5 eV beyond the gap, which wasn't calculated."]}, "run_times": {"this_property": ["r²SCAN+SOC single point with band energies, 3 runs (12 atoms, 63 k-points): from 12 s (bands at 46 k-points) to 19 s (bands at 132 k-points) on 16 vCPUs (AMD EPYC), summing to 47 s.", "BoltzTraP2, band interpolation and Boltzmann transport (12 atoms, 6 bands, 210 irreducible k-points): 7 s on 4 vCPUs (AMD EPYC).", "BoltzTraP2, band interpolation and search for valleys (12 atoms, 6 bands, 210 irreducible k-points): 4 s on 4 vCPUs (AMD EPYC).", "Together these used 13 vCPU-minutes."]}}